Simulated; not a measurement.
{"material": "amorphous Al₀.₈Ba₀.₂O₁.₄ on 4H-SiC", "family": "amorphous insulators on GaN and silicon carbide", "design": {"channel": "4H-SiC", "host": "Al", "guest": "Ba", "share": 0.2, "nitrogen": 0}, "what": "one periodic stack of amorphous Al₀.₈Ba₀.₂O₁.₄ and 4H-SiC(0001), with two interfaces", "formula": "Al36Ba9C120H24O75Si120", "method": "Quenched from the melt with the learned potential PET-MAD, and partly relaxed in r²SCAN with the channel's inner planes held. The barriers use this stack's line-up, HSE06 edges for the channel, and dielectric-dependent PBE0 edges for the vibrating glass. The channel is two mirrored halves, whose backs are capped with hydrogen and face each other across a gap.", "check_against_measurements": {"summary": "Barriers for holes were compared with 18 photoemission values from three groups, mostly of simple oxides on GaN. A change of insulator within one group's values was 0.63 eV off, against 1.03 eV for predicting no change, but among the metal oxides alone it was hardly better than predicting no change. Barriers for electrons failed the same check (1.6 eV off, no better than no change), and oxynitrides, the interface's own dipole and the other properties are unchecked.", "properties": {"barrier for holes": {"bar": "missed, with an error in a change of 0.63 eV, where 0.5 was allowed and predicting no change gives 1.03", "least_change_taken_as_resolved": "0.65 eV"}}, "failed": {"barrier for electrons": "an error in a change of 1.63 eV, against a bar of 0.50 and 1.60 for predicting no change"}}, "known_limit": "Against 12 measured cases on GaN and SiC, ten of this method's conduction edges were within about 0.8 eV, as often high as low. MgO's was about 3 eV too low, and that of an oxide of Al and Ti 1.5 eV too high. So a change in the barrier for electrons between insulators was no better than predicting none.", "caveats": ["By our own rule, a cell is partly crystallised if its cations' strongest Bragg peak is over half a perfect crystal's. Glassy ones have 0.15 to 0.4 of it, and some lie between.", "The hybrid's gaps of these glasses can miss those of real films by about 2 eV either way. Silica's is 9.9 eV against a measured 8.9 (Afanas'ev and Stesmans, 2000), and MgO's barriers on GaN are 2.3 eV for holes and 0.1 for electrons, against a measured 1.2 and 2.8 (Supardan and colleagues, 2019)."], "against_photoemission": "This very pair wasn't compared. In the check's Al₂O₃ on 4H-SiC, the insulator's conduction edge over the channel's valence edge is 0.82 eV below one group's measured value, and the barrier for holes is 0.71 eV above one group's measured value. This design may miss by another amount.", "quench_ps": 13.8, "partly_crystallised": false, "strongest_bragg_peak_of_the_cations": 0.304, "barriers_ev": {"electrons": 1.358, "holes": 2.428}, "r2scan_gap_at_one_k_point_ev": 2.808, "largest_force_left_ev_angstrom": 0.078, "structure_from_learned_potential": {"lattice_angstrom": [[9.228, 5.328, 0.0], [-9.228, 5.328, 0.0], [0.0, 0.0, 46.305]], "sites_fractional": [["Si", 0.0011, 0.5036, 0.5912], ["Si", 0.1714, 0.8347, 0.5908], ["Si", 0.0015, 0.0038, 0.5927], ["Si", 0.1653, 0.3346, 0.5919], ["Si", 0.3397, 0.6699, 0.5924], ["Si", 0.3328, 0.1739, 0.594], ["Si", 0.5012, 0.5021, 0.5896], ["Si", 0.6696, 0.8368, 0.5923], ["Si", 0.4986, 0.001, 0.5921], ["Si", 0.668, 0.3382, 0.5921], ["Si", 0.8378, 0.6684, 0.5909], ["Si", 0.8279, 0.169, 0.5931], ["C", 0.1714, 0.6681, 0.578], ["C", 0.3346, 0.0056, 0.5794], ["C", 0.1672, 0.1691, 0.5784], ["C", 0.3329, 0.502, 0.5781], ["C", 0.5028, 0.8371, 0.5784], ["C", 0.501, 0.3344, 0.5784], ["C", 0.6708, 0.671, 0.5782], ["C", 0.8341, 0.0041, 0.5793], ["C", 0.6633, 0.169, 0.5788], ["C", 0.8331, 0.5006, 0.5775], ["C", 0.0035, 0.8364, 0.5787], ["C", 0.9976, 0.3338, 0.5792], ["Si", 0.1678, 0.6666, 0.5373], ["Si", 0.3336, 0.0015, 0.5379], ["Si", 0.1668, 0.167, 0.5377], ["Si", 0.3327, 0.5004, 0.5374], ["Si", 0.5004, 0.8341, 0.5375], ["Si", 0.5, 0.3328, 0.5375], ["Si", 0.6676, 0.6678, 0.5373], ["Si", 0.8334, 0.001, 0.538], ["Si", 0.6659, 0.167, 0.5376], ["Si", 0.8328, 0.4996, 0.5371], ["Si", 0.0006, 0.834, 0.5376], ["Si", 0.9994, 0.333, 0.5379], ["C", 0.1667, 0.5, 0.524], ["C", 0.3333, 0.8333, 0.524], ["C", 0.1667, 1.0, 0.524], ["C", 0.3333, 0.3333, 0.524], ["C", 0.5, 0.6667, 0.524], ["C", 0.5, 0.1667, 0.524], ["C", 0.6667, 0.5, 0.524], ["C", 0.8333, 0.8333, 0.524], ["C", 0.6667, 1.0, 0.524], ["C", 0.8333, 0.3333, 0.524], ["C", 0.0, 0.6667, 0.524], ["C", 0.0, 0.1667, 0.524], ["Si", 0.1667, 0.5, 0.4831], ["Si", 0.3333, 0.8333, 0.4831], ["Si", 0.1667, 1.0, 0.4831], ["Si", 0.3333, 0.3333, 0.4831], ["Si", 0.5, 0.6667, 0.4831], ["Si", 0.5, 0.1667, 0.4831], ["Si", 0.6667, 0.5, 0.4831], ["Si", 0.8333, 0.8333, 0.4831], ["Si", 0.6667, 1.0, 0.4831], ["Si", 0.8333, 0.3333, 0.4831], ["Si", 0.0, 0.6667, 0.4831], ["Si", 0.0, 0.1667, 0.4831], ["C", 0.1667, 0.6667, 0.4695], ["C", 0.3333, 0.0, 0.4695], ["C", 0.1667, 0.1667, 0.4695], ["C", 0.3333, 0.5, 0.4695], ["C", 0.5, 0.8333, 0.4695], ["C", 0.5, 0.3333, 0.4695], ["C", 0.6667, 0.6667, 0.4695], ["C", 0.8333, 0.0, 0.4695], ["C", 0.6667, 0.1667, 0.4695], ["C", 0.8333, 0.5, 0.4695], ["C", 0.0, 0.8333, 0.4695], ["C", 0.0, 0.3333, 0.4695], ["Si", 0.1667, 0.6667, 0.4287], ["Si", 0.3333, 0.0, 0.4287], ["Si", 0.1667, 0.1667, 0.4287], ["Si", 0.3333, 0.5, 0.4287], ["Si", 0.5, 0.8333, 0.4287], ["Si", 0.5, 0.3333, 0.4287], ["Si", 0.6667, 0.6667, 0.4287], ["Si", 0.8333, 0.0, 0.4287], ["Si", 0.6667, 0.1667, 0.4287], ["Si", 0.8333, 0.5, 0.4287], ["Si", 0.0, 0.8333, 0.4287], ["Si", 0.0, 0.3333, 0.4287], ["C", 1.0, 0.5, 0.4152], ["C", 0.1667, 0.8333, 0.4152], ["C", 0.0, 0.0, 0.4152], ["C", 0.1667, 0.3333, 0.4152], ["C", 0.3333, 0.6667, 0.4152], ["C", 0.3333, 0.1667, 0.4152], ["C", 0.5, 0.5, 0.4152], ["C", 0.6667, 0.8333, 0.4152], ["C", 0.5, 1.0, 0.4152], ["C", 0.6667, 0.3333, 0.4152], ["C", 0.8333, 0.6667, 0.4152], ["C", 0.8333, 0.1667, 0.4152], ["Si", 1.0, 0.5, 0.3743], ["Si", 0.1667, 0.8333, 0.3743], ["Si", 0.0, 0.0, 0.3743], ["Si", 0.1667, 0.3333, 0.3743], ["Si", 0.3333, 0.6667, 0.3743], ["Si", 0.3333, 0.1667, 0.3743], ["Si", 0.5, 0.5, 0.3743], ["Si", 0.6667, 0.8333, 0.3743], ["Si", 0.5, 1.0, 0.3743], ["Si", 0.6667, 0.3333, 0.3743], ["Si", 0.8333, 0.6667, 0.3743], ["Si", 0.8333, 0.1667, 0.3743], ["C", 0.1667, 0.6667, 0.3607], ["C", 0.3333, 0.0, 0.3607], ["C", 0.1667, 0.1667, 0.3607], ["C", 0.3333, 0.5, 0.3607], ["C", 0.5, 0.8333, 0.3607], ["C", 0.5, 0.3333, 0.3607], ["C", 0.6667, 0.6667, 0.3607], ["C", 0.8333, 0.0, 0.3607], ["C", 0.6667, 0.1667, 0.3607], ["C", 0.8333, 0.5, 0.3607], ["C", 0.0, 0.8333, 0.3607], ["C", 0.0, 0.3333, 0.3607], ["H", 0.1667, 0.6667, 0.3376], ["H", 0.3333, 0.0, 0.3376], ["H", 0.1667, 0.1667, 0.3376], ["H", 0.3333, 0.5, 0.3376], ["H", 0.5, 0.8333, 0.3376], ["H", 0.5, 0.3333, 0.3376], ["H", 0.6667, 0.6667, 0.3376], ["H", 0.8333, 0.0, 0.3376], ["H", 0.6667, 0.1667, 0.3376], ["H", 0.8333, 0.5, 0.3376], ["H", 0.0, 0.8333, 0.3376], ["H", 0.0, 0.3333, 0.3376], ["Si", 0.9921, 0.4966, 0.0001], ["Si", 0.164, 0.8335, 0.9975], ["Si", 0.0001, 0.0015, 0.9999], ["Si", 0.1623, 0.3337, 0.0011], ["Si", 0.3378, 0.6744, 0.0013], ["Si", 0.337, 0.1712, 0.9978], ["Si", 0.4963, 0.4993, 0.001], ["Si", 0.668, 0.8398, 0.001], ["Si", 0.4978, 0.9987, 0.9983], ["Si", 0.6645, 0.3436, 0.0037], ["Si", 0.8355, 0.67, 0.9997], ["Si", 0.8338, 0.1708, 0.9998], ["C", 0.1651, 0.6672, 0.012], ["C", 0.3317, 0.001, 0.0114], ["C", 0.1679, 0.1678, 0.0124], ["C", 0.3317, 0.5029, 0.014], ["C", 0.5023, 0.8379, 0.0146], ["C", 0.4941, 0.3341, 0.0153], ["C", 0.6661, 0.6687, 0.0121], ["C", 0.8346, 0.0035, 0.0141], ["C", 0.6647, 0.1705, 0.012], ["C", 0.8345, 0.506, 0.0155], ["C", 0.0003, 0.8356, 0.0131], ["C", 0.9978, 0.3344, 0.0142], ["Si", 0.1662, 0.6669, 0.0538], ["Si", 0.3328, 0.0002, 0.0533], ["Si", 0.1672, 0.1665, 0.0539], ["Si", 0.333, 0.5004, 0.0547], ["Si", 0.5005, 0.8343, 0.0549], ["Si", 0.4981, 0.3329, 0.0552], ["Si", 0.6668, 0.6669, 0.0541], ["Si", 0.8338, 0.0007, 0.0546], ["Si", 0.6661, 0.1667, 0.0539], ["Si", 0.8341, 0.5016, 0.0553], ["Si", 0.0003, 0.8337, 0.0541], ["Si", 0.9994, 0.3334, 0.0547], ["C", 0.1667, 0.5, 0.0679], ["C", 0.3333, 0.8333, 0.0679], ["C", 0.1667, 1.0, 0.0679], ["C", 0.3333, 0.3333, 0.0679], ["C", 0.5, 0.6667, 0.0679], ["C", 0.5, 0.1667, 0.0679], ["C", 0.6667, 0.5, 0.0679], ["C", 0.8333, 0.8333, 0.0679], ["C", 0.6667, 1.0, 0.0679], ["C", 0.8333, 0.3333, 0.0679], ["C", 0.0, 0.6667, 0.0679], ["C", 0.0, 0.1667, 0.0679], ["Si", 0.1667, 0.5, 0.1088], ["Si", 0.3333, 0.8333, 0.1088], ["Si", 0.1667, 1.0, 0.1088], ["Si", 0.3333, 0.3333, 0.1088], ["Si", 0.5, 0.6667, 0.1088], ["Si", 0.5, 0.1667, 0.1088], ["Si", 0.6667, 0.5, 0.1088], ["Si", 0.8333, 0.8333, 0.1088], ["Si", 0.6667, 1.0, 0.1088], ["Si", 0.8333, 0.3333, 0.1088], ["Si", 0.0, 0.6667, 0.1088], ["Si", 0.0, 0.1667, 0.1088], ["C", 0.1667, 0.6667, 0.1224], ["C", 0.3333, 0.0, 0.1224], ["C", 0.1667, 0.1667, 0.1224], ["C", 0.3333, 0.5, 0.1224], ["C", 0.5, 0.8333, 0.1224], ["C", 0.5, 0.3333, 0.1224], ["C", 0.6667, 0.6667, 0.1224], ["C", 0.8333, 0.0, 0.1224], ["C", 0.6667, 0.1667, 0.1224], ["C", 0.8333, 0.5, 0.1224], ["C", 0.0, 0.8333, 0.1224], ["C", 0.0, 0.3333, 0.1224], ["Si", 0.1667, 0.6667, 0.1631], ["Si", 0.3333, 0.0, 0.1631], ["Si", 0.1667, 0.1667, 0.1631], ["Si", 0.3333, 0.5, 0.1631], ["Si", 0.5, 0.8333, 0.1631], ["Si", 0.5, 0.3333, 0.1631], ["Si", 0.6667, 0.6667, 0.1631], ["Si", 0.8333, 0.0, 0.1631], ["Si", 0.6667, 0.1667, 0.1631], ["Si", 0.8333, 0.5, 0.1631], ["Si", 0.0, 0.8333, 0.1631], ["Si", 0.0, 0.3333, 0.1631], ["C", 1.0, 0.5, 0.1766], ["C", 0.1667, 0.8333, 0.1766], ["C", 0.0, 0.0, 0.1766], ["C", 0.1667, 0.3333, 0.1766], ["C", 0.3333, 0.6667, 0.1766], ["C", 0.3333, 0.1667, 0.1766], ["C", 0.5, 0.5, 0.1766], ["C", 0.6667, 0.8333, 0.1766], ["C", 0.5, 1.0, 0.1766], ["C", 0.6667, 0.3333, 0.1766], ["C", 0.8333, 0.6667, 0.1766], ["C", 0.8333, 0.1667, 0.1766], ["Si", 1.0, 0.5, 0.2175], ["Si", 0.1667, 0.8333, 0.2175], ["Si", 0.0, 0.0, 0.2175], ["Si", 0.1667, 0.3333, 0.2175], ["Si", 0.3333, 0.6667, 0.2175], ["Si", 0.3333, 0.1667, 0.2175], ["Si", 0.5, 0.5, 0.2175], ["Si", 0.6667, 0.8333, 0.2175], ["Si", 0.5, 1.0, 0.2175], ["Si", 0.6667, 0.3333, 0.2175], ["Si", 0.8333, 0.6667, 0.2175], ["Si", 0.8333, 0.1667, 0.2175], ["C", 0.1667, 0.6667, 0.2311], ["C", 0.3333, 0.0, 0.2311], ["C", 0.1667, 0.1667, 0.2311], ["C", 0.3333, 0.5, 0.2311], ["C", 0.5, 0.8333, 0.2311], ["C", 0.5, 0.3333, 0.2311], ["C", 0.6667, 0.6667, 0.2311], ["C", 0.8333, 0.0, 0.2311], ["C", 0.6667, 0.1667, 0.2311], ["C", 0.8333, 0.5, 0.2311], ["C", 0.0, 0.8333, 0.2311], ["C", 0.0, 0.3333, 0.2311], ["H", 0.1667, 0.6667, 0.2542], ["H", 0.3333, 0.0, 0.2542], ["H", 0.1667, 0.1667, 0.2542], ["H", 0.3333, 0.5, 0.2542], ["H", 0.5, 0.8333, 0.2542], ["H", 0.5, 0.3333, 0.2542], ["H", 0.6667, 0.6667, 0.2542], ["H", 0.8333, 0.0, 0.2542], ["H", 0.6667, 0.1667, 0.2542], ["H", 0.8333, 0.5, 0.2542], ["H", 0.0, 0.8333, 0.2542], ["H", 0.0, 0.3333, 0.2542], ["O", 0.2961, 0.111, 0.7193], ["O", 0.8841, 0.5544, 0.675], ["O", 0.1475, 0.8236, 0.9624], ["O", 0.0442, 0.0972, 0.7423], ["O", 0.0378, 0.8304, 0.6701], ["O", 0.1414, 0.162, 0.6772], ["O", 0.2649, 0.3719, 0.7236], ["O", 0.8427, 0.1636, 0.9647], ["O", 0.667, 0.3299, 0.9241], ["Al", 0.6892, 0.9257, 0.8181], ["Al", 0.5127, 0.3436, 0.9443], ["O", 0.8529, 0.6574, 0.6262], ["Ba", 0.8068, 0.7245, 0.8696], ["O", 0.4387, 0.536, 0.8665], ["O", 0.1659, 0.6543, 0.6674], ["Al", 0.3193, 0.5035, 0.9533], ["O", 0.3628, 0.1945, 0.9624], ["Al", 0.2601, 0.4209, 0.8534], ["Al", 0.5104, 0.6288, 0.6498], ["O", 0.4917, 0.97, 0.9639], ["O", 0.3598, 0.4682, 0.6702], ["O", 0.8343, 0.7177, 0.7201], ["Al", 0.4429, 0.5628, 0.9024], ["Al", 0.2193, 0.7003, 0.7038], ["Al", 0.2038, 0.4683, 0.7464], ["O", 0.5544, 0.1948, 0.6803], ["O", 0.6723, 0.3411, 0.6298], ["O", 0.4672, 0.422, 0.8066], ["O", 0.5839, 0.0107, 0.8157], ["Al", 0.967, 0.714, 0.7006], ["O", 0.796, 0.6385, 0.8159], ["Al", 0.6403, 0.4615, 0.8218], ["O", 0.7224, 0.3784, 0.8032], ["Ba", 0.1532, 0.1461, 0.9104], ["Al", 0.399, 0.0508, 0.7018], ["O", 0.3439, 0.5583, 0.7704], ["O", 0.167, 0.3477, 0.9658], ["O", 0.5203, 0.0498, 0.7284], ["Al", 0.2196, 0.6767, 0.8186], ["O", 0.9287, 0.5992, 0.9184], ["O", 0.5441, 0.7318, 0.9173], ["O", 0.1654, 0.3336, 0.6272], ["Al", 0.0263, 0.6764, 0.6472], ["O", 0.7091, 0.0845, 0.6762], ["O", 0.8576, 0.0328, 0.9129], ["Al", 0.0082, 0.1583, 0.7753], ["O", 0.5696, 0.9858, 0.9107], ["O", 0.6595, 0.3943, 0.9705], ["O", 0.3544, 0.0922, 0.8099], ["Al", 0.4286, 0.5735, 0.8028], ["O", 0.3673, 0.6885, 0.6285], ["Al", 0.5278, 0.8509, 0.942], ["O", 0.9991, 0.0049, 0.6274], ["O", 0.4418, 0.1562, 0.8889], ["Al", 0.9401, 0.4179, 0.7452], ["O", 0.4733, 0.4849, 0.9648], ["Al", 0.6063, 0.175, 0.9018], ["Ba", 0.6349, 0.4379, 0.7449], ["Al", 0.664, 0.1589, 0.7062], ["O", 0.2719, 0.4986, 0.9178], ["O", 0.1829, 0.8208, 0.6262], ["O", 0.663, 0.828, 0.628], ["O", 0.6506, 0.5935, 0.6686], ["Al", 0.8424, 0.0125, 0.9498], ["O", 0.6308, 0.4318, 0.8587], ["Al", 0.8845, 0.5519, 0.7995], ["O", 0.028, 0.3371, 0.7659], ["O", 0.9528, 0.4731, 0.9658], ["O", 0.5646, 0.6114, 0.7228], ["O", 0.0881, 0.5009, 0.7218], ["Al", 0.7044, 0.7236, 0.6974], ["O", 0.9867, 0.9966, 0.9642], ["Al", 0.726, 0.0159, 0.8873], ["O", 0.4928, 0.9972, 0.6291], ["Ba", 0.2821, 0.8593, 0.8945], ["O", 0.3433, 0.6576, 0.7182], ["O", 0.998, 0.517, 0.6259], ["O", 0.3052, 0.2691, 0.8528], ["Ba", 0.1362, 0.9158, 0.765], ["O", 0.3525, 0.8911, 0.6831], ["Al", 0.7017, 0.9261, 0.6617], ["O", 0.7413, 0.9356, 0.8556], ["Al", 0.4659, 0.3279, 0.8755], ["O", 0.3652, 0.6797, 0.9655], ["Al", 0.0109, 0.9766, 0.6637], ["O", 0.4614, 0.4011, 0.9116], ["O", 0.1569, 0.1954, 0.7975], ["Al", 0.3218, 0.8119, 0.6484], ["O", 0.2993, 0.8247, 0.8441], ["Al", 0.8136, 0.485, 0.946], ["O", 0.3009, 0.81, 0.7901], ["O", 0.6781, 0.8652, 0.9649], ["Al", 0.7359, 0.515, 0.6507], ["Al", 0.4007, 0.9572, 0.8159], ["O", 0.2776, 0.5443, 0.8253], ["O", 0.5613, 0.7658, 0.6781], ["Al", 0.0009, 0.767, 0.9381], ["Al", 0.3129, 0.2284, 0.8148], ["O", 0.7944, 0.3057, 0.7238], ["Ba", 0.9884, 0.3692, 0.9137], ["O", 0.797, 0.1682, 0.6279], ["O", 0.0537, 0.8839, 0.9087], ["O", 0.8381, 0.9121, 0.6801], ["Ba", 0.8704, 0.2702, 0.8293], ["O", 0.1215, 0.767, 0.7214], ["O", 0.9097, 0.5455, 0.7626], ["O", 0.0909, 0.3352, 0.8686], ["O", 0.5812, 0.7454, 0.8059], ["O", 0.8464, 0.6674, 0.9637], ["Al", 0.2752, 0.2965, 0.6501], ["Al", 0.6341, 0.1597, 0.6476], ["Ba", 0.0088, 0.3661, 0.669], ["O", 0.5005, 0.5015, 0.6242], ["O", 0.8437, 0.0444, 0.7949], ["O", 0.0316, 0.5759, 0.8194], ["Al", 0.3986, 0.5383, 0.7059], ["Al", 0.181, 0.1821, 0.7165], ["O", 0.753, 0.1936, 0.8811], ["Ba", 0.5248, 0.8355, 0.7554], ["O", 0.3312, 0.1933, 0.6292]]}, "structure_after_r2scan": {"lattice_angstrom": [[9.228, 5.328, 0.0], [-9.228, 5.328, 0.0], [0.0, 0.0, 46.305]], "sites_fractional": [["Si", 0.001, 0.4997, 0.5909], ["Si", 0.1708, 0.8309, 0.5909], ["Si", 0.0005, 0.9995, 0.593], ["Si", 0.1651, 0.3306, 0.5919], ["Si", 0.3391, 0.6658, 0.5921], ["Si", 0.3321, 0.1696, 0.5935], ["Si", 0.5007, 0.4984, 0.5894], ["Si", 0.6688, 0.8331, 0.5924], ["Si", 0.4981, 0.9972, 0.5919], ["Si", 0.667, 0.3338, 0.5918], ["Si", 0.8372, 0.6643, 0.591], ["Si", 0.8284, 0.167, 0.5928], ["C", 0.1708, 0.6651, 0.5778], ["C", 0.3339, 0.0018, 0.5793], ["C", 0.1659, 0.1651, 0.5784], ["C", 0.3324, 0.4984, 0.5779], ["C", 0.5025, 0.8338, 0.5784], ["C", 0.5005, 0.3311, 0.5781], ["C", 0.6704, 0.6679, 0.5783], ["C", 0.8338, 0.0012, 0.5795], ["C", 0.6629, 0.1656, 0.5785], ["C", 0.8327, 0.4972, 0.5774], ["C", 0.0029, 0.833, 0.5789], ["C", 0.9983, 0.3311, 0.5789], ["Si", 0.1678, 0.6661, 0.5373], ["Si", 0.3334, 0.0008, 0.5379], ["Si", 0.1665, 0.1662, 0.5378], ["Si", 0.3325, 0.4998, 0.5374], ["Si", 0.5005, 0.8335, 0.5376], ["Si", 0.4999, 0.3322, 0.5375], ["Si", 0.6678, 0.6674, 0.5375], ["Si", 0.8334, 0.0005, 0.5381], ["Si", 0.6657, 0.1665, 0.5376], ["Si", 0.8326, 0.499, 0.5371], ["Si", 0.0006, 0.8335, 0.5377], ["Si", 0.9995, 0.3325, 0.5378], ["C", 0.1667, 0.5, 0.524], ["C", 0.3333, 0.8333, 0.524], ["C", 0.1667, 1.0, 0.524], ["C", 0.3333, 0.3333, 0.524], ["C", 0.5, 0.6667, 0.524], ["C", 0.5, 0.1667, 0.524], ["C", 0.6667, 0.5, 0.524], ["C", 0.8333, 0.8333, 0.524], ["C", 0.6667, 1.0, 0.524], ["C", 0.8333, 0.3333, 0.524], ["C", 0.0, 0.6667, 0.524], ["C", 0.0, 0.1667, 0.524], ["Si", 0.1667, 0.5, 0.4831], ["Si", 0.3333, 0.8333, 0.4831], ["Si", 0.1667, 1.0, 0.4831], ["Si", 0.3333, 0.3333, 0.4831], ["Si", 0.5, 0.6667, 0.4831], ["Si", 0.5, 0.1667, 0.4831], ["Si", 0.6667, 0.5, 0.4831], ["Si", 0.8333, 0.8333, 0.4831], ["Si", 0.6667, 1.0, 0.4831], ["Si", 0.8333, 0.3333, 0.4831], ["Si", 0.0, 0.6667, 0.4831], ["Si", 0.0, 0.1667, 0.4831], ["C", 0.1667, 0.6667, 0.4695], ["C", 0.3333, 0.0, 0.4695], ["C", 0.1667, 0.1667, 0.4695], ["C", 0.3333, 0.5, 0.4695], ["C", 0.5, 0.8333, 0.4695], ["C", 0.5, 0.3333, 0.4695], ["C", 0.6667, 0.6667, 0.4695], ["C", 0.8333, 0.0, 0.4695], ["C", 0.6667, 0.1667, 0.4695], ["C", 0.8333, 0.5, 0.4695], ["C", 0.0, 0.8333, 0.4695], ["C", 0.0, 0.3333, 0.4695], ["Si", 0.1667, 0.6667, 0.4287], ["Si", 0.3333, 0.0, 0.4287], ["Si", 0.1667, 0.1667, 0.4287], ["Si", 0.3333, 0.5, 0.4287], ["Si", 0.5, 0.8333, 0.4287], ["Si", 0.5, 0.3333, 0.4287], ["Si", 0.6667, 0.6667, 0.4287], ["Si", 0.8333, 0.0, 0.4287], ["Si", 0.6667, 0.1667, 0.4287], ["Si", 0.8333, 0.5, 0.4287], ["Si", 0.0, 0.8333, 0.4287], ["Si", 0.0, 0.3333, 0.4287], ["C", 1.0, 0.5, 0.4152], ["C", 0.1667, 0.8333, 0.4152], ["C", 0.0, 0.0, 0.4152], ["C", 0.1667, 0.3333, 0.4152], ["C", 0.3333, 0.6667, 0.4152], ["C", 0.3333, 0.1667, 0.4152], ["C", 0.5, 0.5, 0.4152], ["C", 0.6667, 0.8333, 0.4152], ["C", 0.5, 1.0, 0.4152], ["C", 0.6667, 0.3333, 0.4152], ["C", 0.8333, 0.6667, 0.4152], ["C", 0.8333, 0.1667, 0.4152], ["Si", 1.0, 0.5, 0.3743], ["Si", 0.1667, 0.8333, 0.3743], ["Si", 0.0, 0.0, 0.3743], ["Si", 0.1667, 0.3333, 0.3743], ["Si", 0.3333, 0.6667, 0.3743], ["Si", 0.3333, 0.1667, 0.3743], ["Si", 0.5, 0.5, 0.3743], ["Si", 0.6667, 0.8333, 0.3743], ["Si", 0.5, 1.0, 0.3743], ["Si", 0.6667, 0.3333, 0.3743], ["Si", 0.8333, 0.6667, 0.3743], ["Si", 0.8333, 0.1667, 0.3743], ["C", 0.1667, 0.6667, 0.3607], ["C", 0.3333, 0.0, 0.3607], ["C", 0.1667, 0.1667, 0.3607], ["C", 0.3333, 0.5, 0.3607], ["C", 0.5, 0.8333, 0.3607], ["C", 0.5, 0.3333, 0.3607], ["C", 0.6667, 0.6667, 0.3607], ["C", 0.8333, 0.0, 0.3607], ["C", 0.6667, 0.1667, 0.3607], ["C", 0.8333, 0.5, 0.3607], ["C", 0.0, 0.8333, 0.3607], ["C", 0.0, 0.3333, 0.3607], ["H", 0.1667, 0.6667, 0.3376], ["H", 0.3333, 0.0, 0.3376], ["H", 0.1667, 0.1667, 0.3376], ["H", 0.3333, 0.5, 0.3376], ["H", 0.5, 0.8333, 0.3376], ["H", 0.5, 0.3333, 0.3376], ["H", 0.6667, 0.6667, 0.3376], ["H", 0.8333, 0.0, 0.3376], ["H", 0.6667, 0.1667, 0.3376], ["H", 0.8333, 0.5, 0.3376], ["H", 0.0, 0.8333, 0.3376], ["H", 0.0, 0.3333, 0.3376], ["Si", 0.9926, 0.4942, 1.0], ["Si", 0.1639, 0.8315, 0.9974], ["Si", 0.0001, 0.9997, 1.0], ["Si", 0.1617, 0.3312, 0.0009], ["Si", 0.3373, 0.6722, 0.001], ["Si", 0.3371, 0.1684, 0.9981], ["Si", 0.4965, 0.4972, 0.0009], ["Si", 0.6677, 0.8372, 0.001], ["Si", 0.4975, 0.996, 0.998], ["Si", 0.6649, 0.3413, 0.0036], ["Si", 0.8356, 0.6677, 0.9996], ["Si", 0.8336, 0.1689, 0.9996], ["C", 0.1651, 0.6654, 0.0118], ["C", 0.3317, 0.9987, 0.0115], ["C", 0.168, 0.1662, 0.0124], ["C", 0.3315, 0.501, 0.0138], ["C", 0.5018, 0.8353, 0.0145], ["C", 0.4948, 0.3324, 0.0153], ["C", 0.6663, 0.6669, 0.012], ["C", 0.8342, 0.0016, 0.014], ["C", 0.6645, 0.1684, 0.0119], ["C", 0.8348, 0.504, 0.0154], ["C", 0.0003, 0.8339, 0.013], ["C", 0.9978, 0.3324, 0.0142], ["Si", 0.1661, 0.6664, 0.0536], ["Si", 0.3328, 0.9997, 0.0532], ["Si", 0.1672, 0.1662, 0.0539], ["Si", 0.3329, 0.5001, 0.0546], ["Si", 0.5003, 0.8339, 0.0547], ["Si", 0.4981, 0.3326, 0.0551], ["Si", 0.6668, 0.6666, 0.054], ["Si", 0.8337, 0.0004, 0.0545], ["Si", 0.666, 0.1664, 0.0538], ["Si", 0.8343, 0.5014, 0.0551], ["Si", 0.0003, 0.8333, 0.054], ["Si", 0.9993, 0.333, 0.0546], ["C", 0.1667, 0.5, 0.0679], ["C", 0.3333, 0.8333, 0.0679], ["C", 0.1667, 1.0, 0.0679], ["C", 0.3333, 0.3333, 0.0679], ["C", 0.5, 0.6667, 0.0679], ["C", 0.5, 0.1667, 0.0679], ["C", 0.6667, 0.5, 0.0679], ["C", 0.8333, 0.8333, 0.0679], ["C", 0.6667, 1.0, 0.0679], ["C", 0.8333, 0.3333, 0.0679], ["C", 0.0, 0.6667, 0.0679], ["C", 0.0, 0.1667, 0.0679], ["Si", 0.1667, 0.5, 0.1088], ["Si", 0.3333, 0.8333, 0.1088], ["Si", 0.1667, 1.0, 0.1088], ["Si", 0.3333, 0.3333, 0.1088], ["Si", 0.5, 0.6667, 0.1088], ["Si", 0.5, 0.1667, 0.1088], ["Si", 0.6667, 0.5, 0.1088], ["Si", 0.8333, 0.8333, 0.1088], ["Si", 0.6667, 1.0, 0.1088], ["Si", 0.8333, 0.3333, 0.1088], ["Si", 0.0, 0.6667, 0.1088], ["Si", 0.0, 0.1667, 0.1088], ["C", 0.1667, 0.6667, 0.1224], ["C", 0.3333, 0.0, 0.1224], ["C", 0.1667, 0.1667, 0.1224], ["C", 0.3333, 0.5, 0.1224], ["C", 0.5, 0.8333, 0.1224], ["C", 0.5, 0.3333, 0.1224], ["C", 0.6667, 0.6667, 0.1224], ["C", 0.8333, 0.0, 0.1224], ["C", 0.6667, 0.1667, 0.1224], ["C", 0.8333, 0.5, 0.1224], ["C", 0.0, 0.8333, 0.1224], ["C", 0.0, 0.3333, 0.1224], ["Si", 0.1667, 0.6667, 0.1631], ["Si", 0.3333, 0.0, 0.1631], ["Si", 0.1667, 0.1667, 0.1631], ["Si", 0.3333, 0.5, 0.1631], ["Si", 0.5, 0.8333, 0.1631], ["Si", 0.5, 0.3333, 0.1631], ["Si", 0.6667, 0.6667, 0.1631], ["Si", 0.8333, 0.0, 0.1631], ["Si", 0.6667, 0.1667, 0.1631], ["Si", 0.8333, 0.5, 0.1631], ["Si", 0.0, 0.8333, 0.1631], ["Si", 0.0, 0.3333, 0.1631], ["C", 1.0, 0.5, 0.1766], ["C", 0.1667, 0.8333, 0.1766], ["C", 0.0, 0.0, 0.1766], ["C", 0.1667, 0.3333, 0.1766], ["C", 0.3333, 0.6667, 0.1766], ["C", 0.3333, 0.1667, 0.1766], ["C", 0.5, 0.5, 0.1766], ["C", 0.6667, 0.8333, 0.1766], ["C", 0.5, 1.0, 0.1766], ["C", 0.6667, 0.3333, 0.1766], ["C", 0.8333, 0.6667, 0.1766], ["C", 0.8333, 0.1667, 0.1766], ["Si", 1.0, 0.5, 0.2175], ["Si", 0.1667, 0.8333, 0.2175], ["Si", 0.0, 0.0, 0.2175], ["Si", 0.1667, 0.3333, 0.2175], ["Si", 0.3333, 0.6667, 0.2175], ["Si", 0.3333, 0.1667, 0.2175], ["Si", 0.5, 0.5, 0.2175], ["Si", 0.6667, 0.8333, 0.2175], ["Si", 0.5, 1.0, 0.2175], ["Si", 0.6667, 0.3333, 0.2175], ["Si", 0.8333, 0.6667, 0.2175], ["Si", 0.8333, 0.1667, 0.2175], ["C", 0.1667, 0.6667, 0.2311], ["C", 0.3333, 0.0, 0.2311], ["C", 0.1667, 0.1667, 0.2311], ["C", 0.3333, 0.5, 0.2311], ["C", 0.5, 0.8333, 0.2311], ["C", 0.5, 0.3333, 0.2311], ["C", 0.6667, 0.6667, 0.2311], ["C", 0.8333, 0.0, 0.2311], ["C", 0.6667, 0.1667, 0.2311], ["C", 0.8333, 0.5, 0.2311], ["C", 0.0, 0.8333, 0.2311], ["C", 0.0, 0.3333, 0.2311], ["H", 0.1667, 0.6667, 0.2542], ["H", 0.3333, 0.0, 0.2542], ["H", 0.1667, 0.1667, 0.2542], ["H", 0.3333, 0.5, 0.2542], ["H", 0.5, 0.8333, 0.2542], ["H", 0.5, 0.3333, 0.2542], ["H", 0.6667, 0.6667, 0.2542], ["H", 0.8333, 0.0, 0.2542], ["H", 0.6667, 0.1667, 0.2542], ["H", 0.8333, 0.5, 0.2542], ["H", 0.0, 0.8333, 0.2542], ["H", 0.0, 0.3333, 0.2542], ["O", 0.2966, 0.0932, 0.7189], ["O", 0.8844, 0.5418, 0.6745], ["O", 0.1483, 0.8212, 0.9623], ["O", 0.0431, 0.0766, 0.7416], ["O", 0.0379, 0.8176, 0.6705], ["O", 0.1398, 0.1478, 0.6772], ["O", 0.2675, 0.3537, 0.7237], ["O", 0.842, 0.1598, 0.9645], ["O", 0.6715, 0.3207, 0.9244], ["Al", 0.6936, 0.9039, 0.8182], ["Al", 0.5141, 0.335, 0.9447], ["O", 0.8526, 0.6497, 0.6263], ["Ba", 0.814, 0.7111, 0.8701], ["O", 0.4396, 0.5073, 0.8677], ["O", 0.1654, 0.6421, 0.6675], ["Al", 0.3186, 0.4982, 0.9534], ["O", 0.363, 0.1882, 0.9626], ["Al", 0.261, 0.3977, 0.8534], ["Al", 0.508, 0.6137, 0.6504], ["O", 0.4915, 0.9653, 0.9637], ["O", 0.3578, 0.4536, 0.6703], ["O", 0.8345, 0.6975, 0.7201], ["Al", 0.4449, 0.5532, 0.903], ["Al", 0.2216, 0.6829, 0.704], ["Al", 0.2071, 0.4499, 0.7466], ["O", 0.5579, 0.1814, 0.6804], ["O", 0.67, 0.3332, 0.6294], ["O", 0.4751, 0.401, 0.8064], ["O", 0.5873, 0.9867, 0.8142], ["Al", 0.9694, 0.6982, 0.7007], ["O", 0.8049, 0.6185, 0.8165], ["Al", 0.6482, 0.4422, 0.8225], ["O", 0.729, 0.3572, 0.8043], ["Ba", 0.157, 0.1387, 0.9135], ["Al", 0.4023, 0.036, 0.7017], ["O", 0.3487, 0.537, 0.7706], ["O", 0.1656, 0.3434, 0.9657], ["O", 0.5231, 0.0329, 0.7281], ["Al", 0.226, 0.6549, 0.8189], ["O", 0.9279, 0.5921, 0.9181], ["O", 0.5436, 0.7251, 0.9168], ["O", 0.1645, 0.325, 0.6272], ["Al", 0.0266, 0.6661, 0.6471], ["O", 0.7118, 0.0706, 0.6757], ["O", 0.8584, 0.0264, 0.9132], ["Al", 0.0128, 0.1377, 0.7751], ["O", 0.5689, 0.9769, 0.9108], ["O", 0.6607, 0.3917, 0.9703], ["O", 0.3565, 0.0681, 0.8099], ["Al", 0.4352, 0.5514, 0.8027], ["O", 0.3655, 0.6807, 0.628], ["Al", 0.5262, 0.8437, 0.9422], ["O", 0.997, 0.9961, 0.6278], ["O", 0.4428, 0.1504, 0.8896], ["Al", 0.9432, 0.3982, 0.7454], ["O", 0.4721, 0.4799, 0.9649], ["Al", 0.6076, 0.1674, 0.9017], ["Ba", 0.6422, 0.4278, 0.7462], ["Al", 0.6667, 0.1433, 0.706], ["O", 0.2734, 0.4908, 0.9176], ["O", 0.1827, 0.8128, 0.6263], ["O", 0.6624, 0.8218, 0.6281], ["O", 0.6486, 0.5776, 0.6686], ["Al", 0.8416, 0.0084, 0.9501], ["O", 0.636, 0.4177, 0.8595], ["Al", 0.8917, 0.53, 0.8004], ["O", 0.0313, 0.3165, 0.7659], ["O", 0.9547, 0.4691, 0.9656], ["O", 0.5657, 0.5934, 0.7229], ["O", 0.0906, 0.4821, 0.722], ["Al", 0.7051, 0.7056, 0.6977], ["O", 0.9872, 0.995, 0.9643], ["Al", 0.7247, 0.0029, 0.8876], ["O", 0.4931, 0.9923, 0.6286], ["Ba", 0.2836, 0.8569, 0.8938], ["O", 0.3446, 0.6398, 0.7187], ["O", 0.9987, 0.51, 0.6255], ["O", 0.3067, 0.2497, 0.852], ["Ba", 0.1395, 0.8975, 0.7652], ["O", 0.3562, 0.8771, 0.683], ["Al", 0.6995, 0.9089, 0.6625], ["O", 0.7414, 0.9201, 0.8561], ["Al", 0.4678, 0.3246, 0.8758], ["O", 0.3642, 0.6754, 0.965], ["Al", 0.0093, 0.9626, 0.6638], ["O", 0.4665, 0.3943, 0.9126], ["O", 0.1646, 0.1737, 0.7962], ["Al", 0.3202, 0.8005, 0.6483], ["O", 0.3053, 0.8037, 0.844], ["Al", 0.8146, 0.4785, 0.946], ["O", 0.3037, 0.7865, 0.79], ["O", 0.6775, 0.8603, 0.9647], ["Al", 0.7367, 0.504, 0.6504], ["Al", 0.4047, 0.9344, 0.8155], ["O", 0.2861, 0.5239, 0.8256], ["O", 0.5601, 0.7488, 0.6786], ["Al", 0.0015, 0.7596, 0.938], ["Al", 0.3185, 0.207, 0.8146], ["O", 0.7973, 0.2894, 0.7237], ["Ba", 0.9881, 0.363, 0.9128], ["O", 0.7995, 0.1696, 0.6276], ["O", 0.0528, 0.8748, 0.9082], ["O", 0.8362, 0.8938, 0.6805], ["Ba", 0.8746, 0.2457, 0.8294], ["O", 0.1234, 0.7495, 0.7214], ["O", 0.9149, 0.5261, 0.7633], ["O", 0.0934, 0.3157, 0.869], ["O", 0.5886, 0.7226, 0.8061], ["O", 0.8475, 0.6636, 0.9634], ["Al", 0.271, 0.283, 0.65], ["Al", 0.636, 0.1502, 0.6472], ["Ba", 0.0066, 0.3532, 0.6685], ["O", 0.5002, 0.4947, 0.6239], ["O", 0.8509, 0.0228, 0.7954], ["O", 0.0384, 0.5511, 0.82], ["Al", 0.3995, 0.5205, 0.7061], ["Al", 0.1818, 0.1645, 0.7163], ["O", 0.7517, 0.1806, 0.8806], ["Ba", 0.5298, 0.8181, 0.7556], ["O", 0.3299, 0.1853, 0.6287]]}, "definitions": "The barrier for holes is the channel's valence edge less the insulator's, and that for electrons is the insulator's conduction edge less the channel's. By our own rule, the glass's valence edge passes over one filled level for every 20 anions, which in oxides usually puts it 0.2 to 0.7 eV under the highest, and with nitrogen can put it further. Its conduction edge passes over up to as many empty levels that are spread over fewer than ten atoms.", "run_times": ["r²SCAN and HSE06 on the channel's crystal (8 atoms): 8 s on 16 vCPUs (Intel Xeon).", "melt, quench and vibrations of the glass with PET-MAD, 6 runs (120 atoms): 1,482 to 2,731 s each on 4 vCPUs (AMD EPYC, Intel Xeon).", "r²SCAN relaxation of the glass in the DFT code, 6 runs (120 atoms): 84 to 347 s each on 16 vCPUs (AMD EPYC, Intel Xeon).", "levels of the glass in the DFT code, once with HSE06 and twice with dielectric-dependent PBE0, 6 runs (120 atoms): 211 to 323 s each on 16 vCPUs (AMD EPYC).", "melt and quench of the insulator on the channel with PET-MAD, 10 runs (288 atoms): 716 to 3,386 s each on 16 vCPUs (AMD EPYC, Intel Xeon).", "r²SCAN relaxation of the stack in the DFT code, 10 runs (384 atoms): 146 to 328 s each on 16 vCPUs (AMD EPYC, Intel Xeon)."]}